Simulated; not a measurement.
{"formula": "Ni2P2O7", "space_group": "P2_1/c", "property": "refractive index and optical absorption", "method": {"name": "r²SCAN+U by independent particles, moved to HSE06's gap, without excitons, local fields, phonons or spin–orbit coupling", "program": "dft", "known_error": "We have no test on magnets, and in our tests on 54 other crystals with direct gaps over 1.2 eV, it missed the refractive index measured below the gap by 3% on average."}, "notes": ["In a magnet one shift for all transitions is crude, and those within an ion's own shell, which colour many such crystals, are missing.", "The onsets share the error of HSE06's gap. In our tests on 44 magnetic insulators of 3d metals, HSE06 missed the measured gap, mostly an edge of absorption, by 0.7 eV on average, and was usually too wide.", "Coordinates of k are in the reciprocal axes of the conventional cell.", "The remaining notes are on the crystal's structure and ground state.", "In our tests on oxides of divalent Mn or Ni, the gap in r²SCAN with a U was mostly too narrow, by up to 1.8 eV.", "r²SCAN+U can choose the wrong magnetic order, or give one to a crystal that really has none."], "values": {"refractive_index_at_long_wavelengths": 1.74, "electronic_permittivity": 3.03, "refractive_index_at_589_nm": 1.76, "refractive_index_at_589_nm_by_polarisation": {"at 8° from a": 1.75, "nearly perpendicular to the ab plane": 1.76, "along b": 1.76}, "birefringence_at_long_wavelengths": 0.014, "birefringence_at_589_nm": 0.015, "abbe_number": 60, "onset_of_direct_absorption_at_1_per_μm_eV": 5.57, "onset_above_band_gap_eV": 0.13, "onset_of_direct_absorption_at_10_per_μm_eV": 5.8, "direct_absorption_at_589_nm_per_μm": 0, "efficiency_of_an_ideal_solar_cell_0.5_μm_thick_by_direct_absorption_percent": 0.0}, "structure": {"cell": {"a": 4.474, "b": 9.902, "c": 5.209, "beta": 97.39}, "sites": [["Ni", "4e", 0.4031, 0.1565, 0.5818], ["P", "4e", 0.1426, 0.6119, 0.3428], ["O", "2a", 0, 0, 0], ["O", "4e", 0.1165, 0.2046, 0.2605], ["O", "4e", 0.2864, 0.5425, 0.1271], ["O", "4e", 0.3817, 0.6788, 0.5369]], "relaxed_in": "r²SCAN+U (U = 2.4 eV on Ni)", "starting_structure": "a measured one from the Crystallography Open Database"}, "ground_state": {"method": "r²SCAN+U", "program": "dft", "energy_above_hull_meV_per_atom": 0, "magnetic_order": "antiferromagnetic"}, "notes_on_the_results": {"notes": ["Every transition is moved up by 1.29 eV, which makes the least direct gap 5.54 eV, as in HSE06. The band gap in HSE06 is 5.44 eV, and without phonons nothing is absorbed between the two.", "The transition across r²SCAN+U's least direct gap, at a point near k = (0.38, 0.03, −0.3), is weak: its Kane energy 2|p|²/m is 0.02 eV, as a mean over polarisations. No transition at that point up to 3.0 eV higher has a mean Kane energy of 1 eV.", "Some polarisation reaches 1 per μm at 5.55 eV, and at 5.70 eV all of them do, a spread of 0.15 eV. The first polarisation lies along b and the last at 31° from c, 90° apart.", "Up to 13 eV, the mean ε₂, smoothed, has peaks of 0.96 at 6.0 eV, 1.1 at 7.8 eV and 3.5 at 11.3 eV."]}, "run_times": {"this_property": ["HSE06 single point with band energies (22 atoms, 24 k-points, bands at 6 k-points, spin-polarised): 1.8 min on 16 vCPUs (Intel Xeon).", "r²SCAN+U single point with independent-particle optics, 2 runs (22 atoms, 168 k-points, spin-polarised): 1.8 min (1 k-point for the optics, 55 empty bands) and 17 min (75 empty bands) on 16 vCPUs (AMD EPYC).", "Together these used 5.4 vCPU-hours."]}}